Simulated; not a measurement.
{"formula": "Cs2PdPt2S4", "space_group": "Fmmm", "property": "electric field gradients and quadrupole couplings", "method": {"name": "r²SCAN+rVV10", "program": "dft", "known_error": "In our tests on 74 crystals, 83 quadrupole couplings of various elements lay typically 10% from the measured ones, and within 25% four times in five, though small ones can be far off."}, "notes": ["The gradients are for atoms at rest. Vzz is the tensor's principal value of largest size. A coupling is the size of eQVzz/h, for the isotope's tabulated quadrupole moment Q (Stone, IAEA, INDC(NDS)-0833, 2021).", "Spin–orbit coupling is left out, which can move the gradients at and beside Pt. In our tests it moved some heavy elements' by next to nothing, and Bi's in Bi₂Se₃ by over half.", "The remaining notes are on the crystal's structure and ground state.", "The gap in r²SCAN+rVV10 is typically 20 to 30% too narrow, by our tests."], "caution": "Some of these results are doubtful; see the notes after them.", "values": {"sites": {"Cs": {"Vzz_1e21_V_per_m2": -7.18, "asymmetry": 0.35, "isotope": "133Cs", "quadrupole_coupling_size_MHz": 0.595, "highest_NQR_line_MHz": 0.126}, "Pd": {"Vzz_1e21_V_per_m2": null}, "Pt": {"Vzz_1e21_V_per_m2": null}, "S": {"Vzz_1e21_V_per_m2": -3.18, "asymmetry": 0.8, "Vzz_axis": "at 55° to its shortest bond (to Pt)", "isotope": "33S", "quadrupole_coupling_size_MHz": 5.33, "highest_NQR_line_MHz": 2.93}}}, "structure": {"cell": {"a": 6.45, "b": 10.682, "c": 13.657}, "sites": [["Cs", "8i", 0, 0, 0.3414], ["Pd", "4a", 0, 0, 0], ["Pt", "8e", 0.25, 0.25, 0], ["S", "16m", 0, 0.1716, 0.1095]], "relaxed_in": "r²SCAN+rVV10", "starting_structure": "a calculated one from the Open Quantum Materials Database"}, "ground_state": {"method": "r²SCAN+rVV10", "program": "dft", "energy_above_hull_meV_per_atom": 0, "magnetic_order": "none"}, "notes_on_the_results": {"notes": ["In 10²¹ V/m², Vzz comes out as −5.55 (asymmetry 0.83) at Pd and −11.8 (asymmetry 0.71) at Pt. That isn't given as a value, since it's what is left of large parts that cancel, on which our codes have disagreed.", "By Löwdin's projections, S's p orbital along the axis of Vzz holds 1.55 electrons, and the two across it 1.48 each on average. These counts move charge from anions to cations, so they compare only between sites with like neighbours, and to about 0.03 electron. In our tests an imbalance of under 0.2 electron followed the gradient poorly.", "Where the asymmetry is near 1, Vzz's sign and axis say little."]}, "run_times": {"this_property": ["r²SCAN+rVV10 single point with electric field gradients (9 atoms, 192 k-points): 29 s on 4 vCPUs (Intel Xeon).", "r²SCAN+rVV10 single point (9 atoms, 192 k-points): 34 s on 4 vCPUs (Intel Xeon).", "Together these used 4.2 vCPU-minutes."]}}